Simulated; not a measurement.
{"series": "Ions by the loss of X from Rh(C2H4)2X, in the gas", "what_changes": "the ligand X", "about": "These values are gathered from the members' own records, and the series may have further members that aren't given here. A pair of members is compared in the methods that have both. The methods disagree on it if two put it in opposite orders, each by more than any stated margin, and it's otherwise too close to tell if one is within that margin. Signs are counted likewise. A percentage is null where the mean size is within the margin. Agreement between methods doesn't show that they're right.", "quantities": [{"quantity": "the threshold at 0 K of dissociative attachment, with the electron on what is lost, in eV", "methods_and_checks": ["A threshold is the least energy that an electron has to bring for the parts at rest, with no barrier or resonance calculated, and a negative one means that the step gives out energy. Single points in PySCF, in a triple-zeta basis with diffuse functions (quadruple zeta for CCSD(T)), on ωB97X-D3(BJ) structures, with a shared spin–orbit shift and, unless the value is vertical, zero-point energy. A member may never have been made. Each ion has the lowest form that any start reached. Other isomers weren't searched for, and may lie lower. Thresholds of attachment aren't checked against measurements."], "members": [{"member": "e⁻ + RhCp(C2H4)2 → Rh(C2H4)2 + Cp⁻ (X = Cp)", "ωB97M-V": 1.55, "PBE0-D3(BJ)": 1.62, "r²SCAN-D4": 1.76, "B2GP-PLYP-D3(BJ)": 1.98}, {"member": "e⁻ + Rh(MeCp)(C2H4)2 → Rh(C2H4)2 + MeCp⁻ (X = MeCp, methylcyclopentadienyl)", "ωB97M-V": 1.71, "PBE0-D3(BJ)": 1.77, "r²SCAN-D4": 1.9, "B2GP-PLYP-D3(BJ)": 2.18}, {"member": "e⁻ + Rh(EtCp)(C2H4)2 → Rh(C2H4)2 + EtCp⁻ (X = EtCp, ethylcyclopentadienyl)", "ωB97M-V": 1.68, "PBE0-D3(BJ)": 1.74, "r²SCAN-D4": 1.86, "B2GP-PLYP-D3(BJ)": 2.14}, {"member": "e⁻ + Rh(acac)(C2H4)2 → Rh(C2H4)2 + acac⁻ (X = acac, acetylacetonato)", "ωB97M-V": 0.91, "PBE0-D3(BJ)": 0.93, "r²SCAN-D4": 1.19, "B2GP-PLYP-D3(BJ)": 1.15}, {"member": "e⁻ + Rh(hfac)(C2H4)2 → Rh(C2H4)2 + hfac⁻ (X = hfac, hexafluoroacetylacetonato)", "ωB97M-V": 0.0, "PBE0-D3(BJ)": 0.02, "r²SCAN-D4": 0.25, "B2GP-PLYP-D3(BJ)": 0.21}, {"member": "e⁻ + Rh(Me-amd)(C2H4)2 → Rh(C2H4)2 + Me-amd⁻ (X = Me-amd, N,N'-dimethylacetamidinato)", "ωB97M-V": 1.47, "PBE0-D3(BJ)": 1.56, "r²SCAN-D4": 1.72, "B2GP-PLYP-D3(BJ)": 1.82}], "agreement": {"margin": 0.05, "all methods": {"on_each_member's_sign": {"agree": 5, "disagree": 0, "too_close_to_tell": 1}, "on_each_pair's_order": {"agree": 13, "disagree": 0, "too_close_to_tell": 2}}, "PBE0-D3(BJ) against ωB97M-V": {"on_each_member's_sign": {"agree": 5, "disagree": 0, "too_close_to_tell": 1}, "on_each_pair's_order": {"agree": 14, "disagree": 0, "too_close_to_tell": 1}, "mean_difference": 0.0533, "mean_absolute_difference_as_percent_of_the_mean_size": 4.4, "mean_absolute_difference_in_changes_between_members_as_percent_of_their_mean_size": 4.6}, "r²SCAN-D4 against ωB97M-V": {"on_each_member's_sign": {"agree": 5, "disagree": 0, "too_close_to_tell": 1}, "on_each_pair's_order": {"agree": 13, "disagree": 0, "too_close_to_tell": 2}, "mean_difference": 0.227, "mean_absolute_difference_as_percent_of_the_mean_size": 18.6, "mean_absolute_difference_in_changes_between_members_as_percent_of_their_mean_size": 6.6}, "B2GP-PLYP-D3(BJ) against ωB97M-V": {"on_each_member's_sign": {"agree": 5, "disagree": 0, "too_close_to_tell": 1}, "on_each_pair's_order": {"agree": 14, "disagree": 0, "too_close_to_tell": 1}, "mean_difference": 0.36, "mean_absolute_difference_as_percent_of_the_mean_size": 29.5, "mean_absolute_difference_in_changes_between_members_as_percent_of_their_mean_size": 18.6}}}, {"quantity": "the threshold at 0 K of dissociative ionisation, in eV", "methods_and_checks": ["A threshold is the least energy that an electron has to bring for the parts at rest, with no barrier or resonance calculated, and a negative one means that the step gives out energy. Single points in PySCF, in a triple-zeta basis with diffuse functions (quadruple zeta for CCSD(T)), on ωB97X-D3(BJ) structures, with a shared spin–orbit shift and, unless the value is vertical, zero-point energy. A member may never have been made. Each ion has the lowest form that any start reached. Other isomers weren't searched for, and may lie lower. The check that follows covers only the members that are marked as within it. On 16 measured thresholds of dissociative ionisation (of halomethanes, three hydrides and three carbonyls), ωB97M-V is off by a mean of 0.25 eV (2.1%), which passes the limit of 3% that was set beforehand, as do its trends."], "members": [{"member": "e⁻ + RhCp(C2H4)2 → Rh(C2H4)2⁺ + Cp + 2 e⁻ (X = Cp)", "note": "The methods disagree on the spin of Rh(C2H4)2⁺: the triplet is lower in ωB97M-V, by up to 0.07 eV. The relaxed Rh(C2H4)2⁺ is taken as the singlet in every method.", "ωB97M-V": 10.29, "PBE0-D3(BJ)": 10.23, "r²SCAN-D4": 10.24, "B2GP-PLYP-D3(BJ)": 10.67}, {"member": "e⁻ + Rh(MeCp)(C2H4)2 → Rh(C2H4)2⁺ + MeCp + 2 e⁻ (X = MeCp, methylcyclopentadienyl)", "note": "The methods disagree on the spin of Rh(C2H4)2⁺: the triplet is lower in ωB97M-V, by up to 0.07 eV. The relaxed Rh(C2H4)2⁺ is taken as the singlet in every method.", "ωB97M-V": 10.27, "PBE0-D3(BJ)": 10.2, "r²SCAN-D4": 10.2, "B2GP-PLYP-D3(BJ)": 10.68}, {"member": "e⁻ + Rh(EtCp)(C2H4)2 → Rh(C2H4)2⁺ + EtCp + 2 e⁻ (X = EtCp, ethylcyclopentadienyl)", "note": "The methods disagree on the spin of Rh(C2H4)2⁺: the triplet is lower in ωB97M-V, by up to 0.07 eV. The relaxed Rh(C2H4)2⁺ is taken as the singlet in every method.", "ωB97M-V": 10.31, "PBE0-D3(BJ)": 10.23, "r²SCAN-D4": 10.23, "B2GP-PLYP-D3(BJ)": 10.72}, {"member": "e⁻ + Rh(acac)(C2H4)2 → Rh(C2H4)2⁺ + acac + 2 e⁻ (X = acac, acetylacetonato)", "note": "The methods disagree on the spin of Rh(C2H4)2⁺: the triplet is lower in ωB97M-V, by up to 0.07 eV. The relaxed Rh(C2H4)2⁺ is taken as the singlet in every method.", "ωB97M-V": 10.58, "PBE0-D3(BJ)": 10.5, "r²SCAN-D4": 10.69, "B2GP-PLYP-D3(BJ)": 10.81}, {"member": "e⁻ + Rh(hfac)(C2H4)2 → Rh(C2H4)2⁺ + hfac + 2 e⁻ (X = hfac, hexafluoroacetylacetonato)", "note": "The methods disagree on the spin of Rh(C2H4)2⁺: the triplet is lower in ωB97M-V, by up to 0.07 eV. The relaxed Rh(C2H4)2⁺ is taken as the singlet in every method.", "ωB97M-V": 10.96, "PBE0-D3(BJ)": 10.89, "r²SCAN-D4": 11.07, "B2GP-PLYP-D3(BJ)": 11.24}, {"member": "e⁻ + Rh(Me-amd)(C2H4)2 → Rh(C2H4)2⁺ + Me-amd + 2 e⁻ (X = Me-amd, N,N'-dimethylacetamidinato)", "note": "The methods disagree on the spin of Rh(C2H4)2⁺: the triplet is lower in ωB97M-V, by up to 0.07 eV. The relaxed Rh(C2H4)2⁺ is taken as the singlet in every method.", "ωB97M-V": 10.11, "PBE0-D3(BJ)": 10.01, "r²SCAN-D4": 10.09, "B2GP-PLYP-D3(BJ)": 10.45}], "agreement": {"margin": 0.05, "all methods": {"on_each_member's_sign": {"agree": 6, "disagree": 0}, "on_each_pair's_order": {"agree": 12, "disagree": 0, "too_close_to_tell": 3}}, "PBE0-D3(BJ) against ωB97M-V": {"on_each_member's_sign": {"agree": 6, "disagree": 0}, "on_each_pair's_order": {"agree": 12, "disagree": 0, "too_close_to_tell": 3}, "mean_difference": -0.0767, "mean_absolute_difference_as_percent_of_the_mean_size": 0.7, "mean_absolute_difference_in_changes_between_members_as_percent_of_their_mean_size": 4.6}, "r²SCAN-D4 against ωB97M-V": {"on_each_member's_sign": {"agree": 6, "disagree": 0}, "on_each_pair's_order": {"agree": 12, "disagree": 0, "too_close_to_tell": 3}, "mean_difference": 0.0, "mean_absolute_difference_as_percent_of_the_mean_size": 0.7, "mean_absolute_difference_in_changes_between_members_as_percent_of_their_mean_size": 29.2}, "B2GP-PLYP-D3(BJ) against ωB97M-V": {"on_each_member's_sign": {"agree": 6, "disagree": 0}, "on_each_pair's_order": {"agree": 12, "disagree": 0, "too_close_to_tell": 3}, "mean_difference": 0.342, "mean_absolute_difference_as_percent_of_the_mean_size": 3.3, "mean_absolute_difference_in_changes_between_members_as_percent_of_their_mean_size": 25.6}}}, {"quantity": "the threshold at 0 K of dissociative attachment, with the electron on what remains, in eV", "methods_and_checks": ["A threshold is the least energy that an electron has to bring for the parts at rest, with no barrier or resonance calculated, and a negative one means that the step gives out energy. Single points in PySCF, in a triple-zeta basis with diffuse functions (quadruple zeta for CCSD(T)), on ωB97X-D3(BJ) structures, with a shared spin–orbit shift and, unless the value is vertical, zero-point energy. A member may never have been made. Each ion has the lowest form that any start reached. Other isomers weren't searched for, and may lie lower. Thresholds of attachment aren't checked against measurements."], "members": [{"member": "e⁻ + RhCp(C2H4)2 → Rh(C2H4)2⁻ + Cp (X = Cp)", "ωB97M-V": 2.43, "PBE0-D3(BJ)": 2.36, "r²SCAN-D4": 2.29, "B2GP-PLYP-D3(BJ)": 2.52}, {"member": "e⁻ + Rh(MeCp)(C2H4)2 → Rh(C2H4)2⁻ + MeCp (X = MeCp, methylcyclopentadienyl)", "ωB97M-V": 2.41, "PBE0-D3(BJ)": 2.33, "r²SCAN-D4": 2.24, "B2GP-PLYP-D3(BJ)": 2.52}, {"member": "e⁻ + Rh(EtCp)(C2H4)2 → Rh(C2H4)2⁻ + EtCp (X = EtCp, ethylcyclopentadienyl)", "ωB97M-V": 2.45, "PBE0-D3(BJ)": 2.36, "r²SCAN-D4": 2.27, "B2GP-PLYP-D3(BJ)": 2.56}, {"member": "e⁻ + Rh(acac)(C2H4)2 → Rh(C2H4)2⁻ + acac (X = acac, acetylacetonato)", "ωB97M-V": 2.72, "PBE0-D3(BJ)": 2.63, "r²SCAN-D4": 2.74, "B2GP-PLYP-D3(BJ)": 2.66}, {"member": "e⁻ + Rh(hfac)(C2H4)2 → Rh(C2H4)2⁻ + hfac (X = hfac, hexafluoroacetylacetonato)", "ωB97M-V": 3.1, "PBE0-D3(BJ)": 3.02, "r²SCAN-D4": 3.11, "B2GP-PLYP-D3(BJ)": 3.08}, {"member": "e⁻ + Rh(Me-amd)(C2H4)2 → Rh(C2H4)2⁻ + Me-amd (X = Me-amd, N,N'-dimethylacetamidinato)", "ωB97M-V": 2.25, "PBE0-D3(BJ)": 2.14, "r²SCAN-D4": 2.13, "B2GP-PLYP-D3(BJ)": 2.29}], "agreement": {"margin": 0.05, "all methods": {"on_each_member's_sign": {"agree": 6, "disagree": 0}, "on_each_pair's_order": {"agree": 12, "disagree": 0, "too_close_to_tell": 3}}, "PBE0-D3(BJ) against ωB97M-V": {"on_each_member's_sign": {"agree": 6, "disagree": 0}, "on_each_pair's_order": {"agree": 12, "disagree": 0, "too_close_to_tell": 3}, "mean_difference": -0.0867, "mean_absolute_difference_as_percent_of_the_mean_size": 3.4, "mean_absolute_difference_in_changes_between_members_as_percent_of_their_mean_size": 4.6}, "r²SCAN-D4 against ωB97M-V": {"on_each_member's_sign": {"agree": 6, "disagree": 0}, "on_each_pair's_order": {"agree": 12, "disagree": 0, "too_close_to_tell": 3}, "mean_difference": -0.0967, "mean_absolute_difference_as_percent_of_the_mean_size": 4.2, "mean_absolute_difference_in_changes_between_members_as_percent_of_their_mean_size": 30.0}, "B2GP-PLYP-D3(BJ) against ωB97M-V": {"on_each_member's_sign": {"agree": 6, "disagree": 0}, "on_each_pair's_order": {"agree": 12, "disagree": 0, "too_close_to_tell": 3}, "mean_difference": 0.045, "mean_absolute_difference_as_percent_of_the_mean_size": 2.8, "mean_absolute_difference_in_changes_between_members_as_percent_of_their_mean_size": 24.8}}}]}